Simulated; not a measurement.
{"formula": "CmBO3", "space_group": "Pnma", "property": "electric field gradients and quadrupole couplings", "method": {"name": "r²SCAN", "program": "dft", "known_error": "In our tests on 74 crystals, none a known magnet or with a U, 83 quadrupole couplings lay typically 10% from the measured ones, but small ones can be far off, and in four salts with nearly degenerate d orbitals Fe's Mössbauer splittings were mostly 1.6 to 3 times too large."}, "notes": ["The gradients are for atoms at rest. Vzz is the tensor's principal value of largest size. A coupling is the size of eQVzz/h, for the isotope's tabulated quadrupole moment Q (Stone, IAEA, INDC(NDS)-0833, 2021). A site's number counts its element's sites in the structure's order.", "Spin–orbit coupling is left out, which can move the gradients at and beside Cm. In our tests it moved some heavy elements' by next to nothing, and Bi's in Bi₂Se₃ by over half.", "The gradients are those of the magnetic state, whose order, uneven filling of the orbitals or slight distortion can give a site a gradient or an asymmetry that the structure's symmetry forbids. Where it makes a site's atoms differ, the largest is given. An NQR line leaves out the hyperfine field of that order, which would split it.", "The remaining notes are on the crystal's structure and ground state.", "Nearly all the compounds of Cm from which the hull is built are copies of like elements' compounds, so a missing competing phase is likelier than usual.", "The gap in r²SCAN is typically 20 to 30% too narrow, by our tests.", "With spin–orbit coupling a gap in r²SCAN is usually too narrow, so it needn't be nearer the real one than the gap without.", "r²SCAN can choose the wrong magnetic order, or give one to a crystal that really has none."], "caution": "Some of these results are doubtful; see the notes after them.", "values": {"sites": {"Cm": {"Vzz_1e21_V_per_m2": null}, "B": {"Vzz_1e21_V_per_m2": 2.73, "asymmetry": 0.06, "Vzz_axis": "along a", "isotope": "11B", "quadrupole_coupling_size_MHz": 2.68, "highest_NQR_line_MHz": 1.34}, "O1": {"Vzz_1e21_V_per_m2": -4.37, "asymmetry": 0.67, "isotope": "17O", "quadrupole_coupling_size_MHz": 2.71, "highest_NQR_line_MHz": 0.756}, "O2": {"Vzz_1e21_V_per_m2": -3.72, "asymmetry": 0.86, "isotope": "17O", "quadrupole_coupling_size_MHz": 2.3, "highest_NQR_line_MHz": 0.623}}}, "structure": {"cell": {"a": 5.714, "b": 5.046, "c": 8.06}, "sites": [["Cm", "4c", 0.2422, 0.25, 0.0856], ["B", "4c", 0.0816, 0.25, 0.7373], ["O", "4c", 0.0971, 0.25, 0.5684], ["O", "8d", 0.0865, 0.0157, 0.8237]], "relaxed_in": "r²SCAN", "starting_structure": "a guess, made by putting other elements into another crystal's structure, with its cell estimated from like compounds, by learned potentials and a fit to DFT's volumes"}, "ground_state": {"method": "r²SCAN", "program": "dft", "energy_above_hull_meV_per_atom": 7, "magnetic_order": "antiferromagnetic"}, "notes_on_the_results": {"notes": ["In 10²¹ V/m², Vzz comes out as −21.5 (asymmetry 0.31) at Cm. That isn't given as a value, since the f shell may be partly filled, and this calculation can't be relied on for which of its orbitals are filled.", "Among the atoms of B, Vzz lies along 2 different directions.", "By Löwdin's projections, B's p orbital along the axis of Vzz holds 0.55 electrons, and the two across it 0.66 each on average. These counts move charge from anions to cations, so they compare only between sites with like neighbours, and to about 0.03 electron. In our tests an imbalance of under 0.2 electron followed the gradient poorly.", "Where the asymmetry is near 1, Vzz's sign and axis say little.", "The remaining notes are on the crystal's structure and ground state.", "The crystal lies 7 meV per atom above another structure of this formula, one built by analogy with a form of GdBO₃, in space group C2/c.", "In rougher runs, whose k-points may differ, another magnetic order lies only 1.0 meV per Cm above the one that is given, and has a gap in r²SCAN that is about 0.4 eV wider."]}, "run_times": {"this_property": ["r²SCAN single point with electric field gradients (20 atoms, 180 k-points, spin-polarised): 27 s on 16 vCPUs (AMD EPYC).", "r²SCAN single point (20 atoms, 180 k-points, spin-polarised): 41 s on 16 vCPUs (AMD EPYC).", "Together these used 18 vCPU-minutes."]}}